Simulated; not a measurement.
{"formula": "Na4Bi3InS8", "space_group": "R-3m", "property": "spin–orbit splittings at the band edges", "method": {"name": "r²SCAN with spin–orbit coupling", "program": "dft", "known_error": "In our tests on 11 semiconductors with no atom heavier than tellurium, r²SCAN's split-off energies were typically 5% under the measured ones (in Carrier and Wei, arXiv:cond-mat/0403409), while its gaps are usually too narrow, and its spin splittings have had only one test against measurement (Sakano et al., arXiv:1205.3005)."}, "notes": ["The bands, and so the gap, were made self-consistent with spin–orbit coupling, with no atom moved.", "The crystal has an inversion, which with time reversal keeps every level twofold, so no band's spins are split.", "Coordinates of k are in the reciprocal axes of the conventional cell."], "caution": "The crystal's structure or ground state is in some doubt; see the notes after the results.", "values": {"r²SCAN_gap_without_the_coupling_eV": 1.63, "r²SCAN_gap_with_the_coupling_eV": 1.53, "valence_top_at": "near k = (0.32, 0.31, 0.01)", "conduction_bottom_at": "zone-boundary point k = (0, 0, 1.5)", "valence_spin_splitting_meV": 0, "valence_spin_splitting_coefficient_α_eV_Å": 0, "conduction_spin_splitting_meV": 0, "conduction_spin_splitting_coefficient_α_eV_Å": 0}, "structure": {"cell": {"a": 7.99, "c": 20.163}, "sites": [["Na", "3a", 0, 0, 0], ["Na", "9e", 0.5, 0, 0], ["Bi", "9d", 0.5, 0, 0.5], ["In", "3b", 0, 0, 0.5], ["S", "6c", 0, 0, 0.2473], ["S", "18h", 0.1589, 0.8411, 0.577]], "relaxed_in": "r²SCAN", "starting_structure": "a calculated one from the Alexandria database"}, "ground_state": {"method": "r²SCAN", "program": "dft", "energy_above_hull_meV_per_atom": 12, "magnetic_order": "none"}, "notes_on_the_results": {"notes": ["Without the coupling, neither edge is a threefold level that lies clear of the other bands, so no split-off energy is given.", "The remaining notes are on the crystal's structure and ground state.", "Spin–orbit coupling narrows the gap in r²SCAN little, if at all. In our tests on such compounds of Pb, Bi or Po, that gap was typically 20 to 30% narrower than HSE06's, which may itself be too wide."]}, "run_times": {"this_property": ["r²SCAN+SOC single point with band energies (16 atoms, 3×3×3 k-mesh, with a search for the band edges over many further k-points): 5 s on 16 vCPUs (AMD EPYC)."]}}